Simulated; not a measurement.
{"material": "amorphous DyTaO₄ on 4H-SiC", "family": "amorphous insulators on GaN and silicon carbide", "design": {"channel": "4H-SiC", "host": "Dy", "guest": "Ta", "share": 0.5, "nitrogen": 0}, "what": "one periodic stack of amorphous DyTaO₄ and 4H-SiC(0001), with two interfaces", "formula": "Dy15Ta15C120H24O72Si120", "method": "Quenched from the melt with the learned potential PET-MAD, and partly relaxed in r²SCAN (our DFT code) with the channel's inner planes held. The barriers use this stack's line-up, HSE06 edges for the channel, and dielectric-dependent PBE0 edges for the vibrating glass. The channel is two mirrored halves, whose backs are capped with hydrogen and face each other across a gap.", "check_against_measurements": {"summary": "Barriers for holes were compared with 18 photoemission values from three groups, mostly of simple oxides on GaN. A change of insulator within one group's values was 0.63 eV off, against 1.03 eV for predicting no change, but among the metal oxides alone it was hardly better than predicting no change. Barriers for electrons failed the same check (1.6 eV off, no better than no change), and oxynitrides, the interface's own dipole and the other properties are unchecked.", "properties": {"barrier for holes": {"bar": "missed, with an error in a change of 0.63 eV, where 0.5 was allowed and predicting no change gives 1.03", "least_change_taken_as_resolved": "0.65 eV"}}, "failed": {"barrier for electrons": "an error in a change of 1.63 eV, against a bar of 0.50 and 1.60 for predicting no change"}}, "known_limit": "Against 12 measured cases on GaN and SiC, ten of this method's conduction edges were within about 0.8 eV, as often high as low. MgO's was about 3 eV too low, and that of an oxide of Al and Ti 1.5 eV too high. So a change in the barrier for electrons between insulators was no better than predicting none. Where our DFT code holds a lanthanide's 4f shell in the core, it uses pslibrary's PAW files with an added f projector. That projector was set by agreement with VASP, so a repeat in VASP isn't wholly independent.", "caveats": ["The learned potential treated Dy as Y. DFT has Dy with its 4f shell in the core, so the edges leave out any 4f levels.", "By our own rule, a cell is partly crystallised if its cations' strongest Bragg peak is over half a perfect crystal's. Glassy ones have 0.15 to 0.4 of it, and some lie between.", "The hybrid's gaps of these glasses can miss those of real films by about 2 eV either way. Silica's is 9.9 eV against a measured 8.9 (Afanas'ev and Stesmans, 2000), and MgO's barriers on GaN are 2.3 eV for holes and 0.1 for electrons, against a measured 1.2 and 2.8 (Supardan and colleagues, 2019)."], "quench_ps": 13.8, "partly_crystallised": false, "strongest_bragg_peak_of_the_cations": 0.367, "barriers_ev": {"electrons": 0.496, "holes": 2.204}, "r2scan_gap_at_one_k_point_ev": 2.433, "largest_force_left_ev_angstrom": 0.273, "structure_from_learned_potential": {"lattice_angstrom": [[9.228, 5.328, 0.0], [-9.228, 5.328, 0.0], [0.0, 0.0, 44.312]], "sites_fractional": [["Si", 0.9988, 0.5053, 0.6189], ["Si", 0.1755, 0.8469, 0.6191], ["Si", 0.0041, 0.0074, 0.6203], ["Si", 0.1741, 0.3419, 0.6194], ["Si", 0.3373, 0.6738, 0.6183], ["Si", 0.3387, 0.1737, 0.618], ["Si", 0.5026, 0.5095, 0.6178], ["Si", 0.6715, 0.842, 0.6181], ["Si", 0.5051, 0.0065, 0.6174], ["Si", 0.6642, 0.3424, 0.6174], ["Si", 0.8331, 0.6725, 0.6181], ["Si", 0.8371, 0.1739, 0.6213], ["C", 0.1687, 0.6735, 0.6056], ["C", 0.3393, 0.0079, 0.6034], ["C", 0.1704, 0.1729, 0.6051], ["C", 0.3358, 0.5075, 0.6039], ["C", 0.5034, 0.8388, 0.6039], ["C", 0.499, 0.3414, 0.6033], ["C", 0.6688, 0.6743, 0.6036], ["C", 0.8373, 0.0081, 0.6051], ["C", 0.6712, 0.1746, 0.605], ["C", 0.8349, 0.5065, 0.6038], ["C", 0.0038, 0.8395, 0.6055], ["C", 0.0037, 0.3391, 0.6059], ["Si", 0.1667, 0.6677, 0.5622], ["Si", 0.3342, 0.0012, 0.5613], ["Si", 0.1671, 0.1677, 0.5622], ["Si", 0.3335, 0.501, 0.5616], ["Si", 0.5006, 0.834, 0.5615], ["Si", 0.4994, 0.3345, 0.5613], ["Si", 0.6669, 0.668, 0.5614], ["Si", 0.8341, 0.0017, 0.5623], ["Si", 0.6678, 0.1679, 0.5621], ["Si", 0.8337, 0.5012, 0.5615], ["Si", 0.0007, 0.8344, 0.5623], ["Si", 0.0004, 0.3338, 0.5625], ["C", 0.1667, 0.5, 0.5475], ["C", 0.3333, 0.8333, 0.5475], ["C", 0.1667, 1.0, 0.5475], ["C", 0.3333, 0.3333, 0.5475], ["C", 0.5, 0.6667, 0.5475], ["C", 0.5, 0.1667, 0.5475], ["C", 0.6667, 0.5, 0.5475], ["C", 0.8333, 0.8333, 0.5475], ["C", 0.6667, 1.0, 0.5475], ["C", 0.8333, 0.3333, 0.5475], ["C", 0.0, 0.6667, 0.5475], ["C", 0.0, 0.1667, 0.5475], ["Si", 0.1667, 0.5, 0.5048], ["Si", 0.3333, 0.8333, 0.5048], ["Si", 0.1667, 1.0, 0.5048], ["Si", 0.3333, 0.3333, 0.5048], ["Si", 0.5, 0.6667, 0.5048], ["Si", 0.5, 0.1667, 0.5048], ["Si", 0.6667, 0.5, 0.5048], ["Si", 0.8333, 0.8333, 0.5048], ["Si", 0.6667, 1.0, 0.5048], ["Si", 0.8333, 0.3333, 0.5048], ["Si", 0.0, 0.6667, 0.5048], ["Si", 0.0, 0.1667, 0.5048], ["C", 0.1667, 0.6667, 0.4906], ["C", 0.3333, 0.0, 0.4906], ["C", 0.1667, 0.1667, 0.4906], ["C", 0.3333, 0.5, 0.4906], ["C", 0.5, 0.8333, 0.4906], ["C", 0.5, 0.3333, 0.4906], ["C", 0.6667, 0.6667, 0.4906], ["C", 0.8333, 0.0, 0.4906], ["C", 0.6667, 0.1667, 0.4906], ["C", 0.8333, 0.5, 0.4906], ["C", 0.0, 0.8333, 0.4906], ["C", 0.0, 0.3333, 0.4906], ["Si", 0.1667, 0.6667, 0.448], ["Si", 0.3333, 0.0, 0.448], ["Si", 0.1667, 0.1667, 0.448], ["Si", 0.3333, 0.5, 0.448], ["Si", 0.5, 0.8333, 0.448], ["Si", 0.5, 0.3333, 0.448], ["Si", 0.6667, 0.6667, 0.448], ["Si", 0.8333, 0.0, 0.448], ["Si", 0.6667, 0.1667, 0.448], ["Si", 0.8333, 0.5, 0.448], ["Si", 0.0, 0.8333, 0.448], ["Si", 0.0, 0.3333, 0.448], ["C", 1.0, 0.5, 0.4339], ["C", 0.1667, 0.8333, 0.4339], ["C", 0.0, 0.0, 0.4339], ["C", 0.1667, 0.3333, 0.4339], ["C", 0.3333, 0.6667, 0.4339], ["C", 0.3333, 0.1667, 0.4339], ["C", 0.5, 0.5, 0.4339], ["C", 0.6667, 0.8333, 0.4339], ["C", 0.5, 1.0, 0.4339], ["C", 0.6667, 0.3333, 0.4339], ["C", 0.8333, 0.6667, 0.4339], ["C", 0.8333, 0.1667, 0.4339], ["Si", 1.0, 0.5, 0.3912], ["Si", 0.1667, 0.8333, 0.3912], ["Si", 0.0, 0.0, 0.3912], ["Si", 0.1667, 0.3333, 0.3912], ["Si", 0.3333, 0.6667, 0.3912], ["Si", 0.3333, 0.1667, 0.3912], ["Si", 0.5, 0.5, 0.3912], ["Si", 0.6667, 0.8333, 0.3912], ["Si", 0.5, 1.0, 0.3912], ["Si", 0.6667, 0.3333, 0.3912], ["Si", 0.8333, 0.6667, 0.3912], ["Si", 0.8333, 0.1667, 0.3912], ["C", 0.1667, 0.6667, 0.3769], ["C", 0.3333, 0.0, 0.3769], ["C", 0.1667, 0.1667, 0.3769], ["C", 0.3333, 0.5, 0.3769], ["C", 0.5, 0.8333, 0.3769], ["C", 0.5, 0.3333, 0.3769], ["C", 0.6667, 0.6667, 0.3769], ["C", 0.8333, 0.0, 0.3769], ["C", 0.6667, 0.1667, 0.3769], ["C", 0.8333, 0.5, 0.3769], ["C", 0.0, 0.8333, 0.3769], ["C", 0.0, 0.3333, 0.3769], ["H", 0.1667, 0.6667, 0.3528], ["H", 0.3333, 0.0, 0.3528], ["H", 0.1667, 0.1667, 0.3528], ["H", 0.3333, 0.5, 0.3528], ["H", 0.5, 0.8333, 0.3528], ["H", 0.5, 0.3333, 0.3528], ["H", 0.6667, 0.6667, 0.3528], ["H", 0.8333, 0.0, 0.3528], ["H", 0.6667, 0.1667, 0.3528], ["H", 0.8333, 0.5, 0.3528], ["H", 0.0, 0.8333, 0.3528], ["H", 0.0, 0.3333, 0.3528], ["Si", 0.9986, 0.5016, 0.0001], ["Si", 0.1647, 0.835, 0.9998], ["Si", 0.9941, 0.0006, 0.9993], ["Si", 0.1678, 0.3369, 0.9998], ["Si", 0.3296, 0.6646, 0.0006], ["Si", 0.3352, 0.1676, 0.9994], ["Si", 0.4986, 0.502, 0.0004], ["Si", 0.6625, 0.8322, 0.0005], ["Si", 0.4968, 0.997, 0.0015], ["Si", 0.665, 0.3329, 0.0001], ["Si", 0.8319, 0.6682, 0.9992], ["Si", 0.8334, 0.1687, 0.0007], ["C", 0.1643, 0.6676, 0.0141], ["C", 0.3318, 0.001, 0.0146], ["C", 0.1666, 0.1679, 0.0125], ["C", 0.3322, 0.5003, 0.0148], ["C", 0.4955, 0.831, 0.0148], ["C", 0.4995, 0.3348, 0.0138], ["C", 0.6653, 0.6666, 0.0142], ["C", 0.8302, 0.001, 0.0146], ["C", 0.6651, 0.1662, 0.0142], ["C", 0.8315, 0.4998, 0.0137], ["C", 0.9983, 0.8355, 0.0138], ["C", 0.0006, 0.3352, 0.0141], ["Si", 0.1662, 0.6669, 0.0567], ["Si", 0.3328, 0.0002, 0.057], ["Si", 0.1668, 0.1668, 0.0562], ["Si", 0.3331, 0.5, 0.0571], ["Si", 0.4991, 0.8328, 0.0571], ["Si", 0.4999, 0.3336, 0.0567], ["Si", 0.6666, 0.6666, 0.0567], ["Si", 0.8329, 0.0001, 0.0569], ["Si", 0.6665, 0.1666, 0.0569], ["Si", 0.833, 0.5, 0.0566], ["Si", 0.9996, 0.8338, 0.0564], ["Si", 0.0004, 0.3337, 0.0568], ["C", 0.1667, 0.5, 0.0709], ["C", 0.3333, 0.8333, 0.0709], ["C", 0.1667, 1.0, 0.0709], ["C", 0.3333, 0.3333, 0.0709], ["C", 0.5, 0.6667, 0.0709], ["C", 0.5, 0.1667, 0.0709], ["C", 0.6667, 0.5, 0.0709], ["C", 0.8333, 0.8333, 0.0709], ["C", 0.6667, 1.0, 0.0709], ["C", 0.8333, 0.3333, 0.0709], ["C", 0.0, 0.6667, 0.0709], ["C", 0.0, 0.1667, 0.0709], ["Si", 0.1667, 0.5, 0.1136], ["Si", 0.3333, 0.8333, 0.1136], ["Si", 0.1667, 1.0, 0.1136], ["Si", 0.3333, 0.3333, 0.1136], ["Si", 0.5, 0.6667, 0.1136], ["Si", 0.5, 0.1667, 0.1136], ["Si", 0.6667, 0.5, 0.1136], ["Si", 0.8333, 0.8333, 0.1136], ["Si", 0.6667, 1.0, 0.1136], ["Si", 0.8333, 0.3333, 0.1136], ["Si", 0.0, 0.6667, 0.1136], ["Si", 0.0, 0.1667, 0.1136], ["C", 0.1667, 0.6667, 0.1279], ["C", 0.3333, 0.0, 0.1279], ["C", 0.1667, 0.1667, 0.1279], ["C", 0.3333, 0.5, 0.1279], ["C", 0.5, 0.8333, 0.1279], ["C", 0.5, 0.3333, 0.1279], ["C", 0.6667, 0.6667, 0.1279], ["C", 0.8333, 0.0, 0.1279], ["C", 0.6667, 0.1667, 0.1279], ["C", 0.8333, 0.5, 0.1279], ["C", 0.0, 0.8333, 0.1279], ["C", 0.0, 0.3333, 0.1279], ["Si", 0.1667, 0.6667, 0.1705], ["Si", 0.3333, 0.0, 0.1705], ["Si", 0.1667, 0.1667, 0.1705], ["Si", 0.3333, 0.5, 0.1705], ["Si", 0.5, 0.8333, 0.1705], ["Si", 0.5, 0.3333, 0.1705], ["Si", 0.6667, 0.6667, 0.1705], ["Si", 0.8333, 0.0, 0.1705], ["Si", 0.6667, 0.1667, 0.1705], ["Si", 0.8333, 0.5, 0.1705], ["Si", 0.0, 0.8333, 0.1705], ["Si", 0.0, 0.3333, 0.1705], ["C", 1.0, 0.5, 0.1846], ["C", 0.1667, 0.8333, 0.1846], ["C", 0.0, 0.0, 0.1846], ["C", 0.1667, 0.3333, 0.1846], ["C", 0.3333, 0.6667, 0.1846], ["C", 0.3333, 0.1667, 0.1846], ["C", 0.5, 0.5, 0.1846], ["C", 0.6667, 0.8333, 0.1846], ["C", 0.5, 1.0, 0.1846], ["C", 0.6667, 0.3333, 0.1846], ["C", 0.8333, 0.6667, 0.1846], ["C", 0.8333, 0.1667, 0.1846], ["Si", 1.0, 0.5, 0.2273], ["Si", 0.1667, 0.8333, 0.2273], ["Si", 0.0, 0.0, 0.2273], ["Si", 0.1667, 0.3333, 0.2273], ["Si", 0.3333, 0.6667, 0.2273], ["Si", 0.3333, 0.1667, 0.2273], ["Si", 0.5, 0.5, 0.2273], ["Si", 0.6667, 0.8333, 0.2273], ["Si", 0.5, 1.0, 0.2273], ["Si", 0.6667, 0.3333, 0.2273], ["Si", 0.8333, 0.6667, 0.2273], ["Si", 0.8333, 0.1667, 0.2273], ["C", 0.1667, 0.6667, 0.2415], ["C", 0.3333, 0.0, 0.2415], ["C", 0.1667, 0.1667, 0.2415], ["C", 0.3333, 0.5, 0.2415], ["C", 0.5, 0.8333, 0.2415], ["C", 0.5, 0.3333, 0.2415], ["C", 0.6667, 0.6667, 0.2415], ["C", 0.8333, 0.0, 0.2415], ["C", 0.6667, 0.1667, 0.2415], ["C", 0.8333, 0.5, 0.2415], ["C", 0.0, 0.8333, 0.2415], ["C", 0.0, 0.3333, 0.2415], ["H", 0.1667, 0.6667, 0.2657], ["H", 0.3333, 0.0, 0.2657], ["H", 0.1667, 0.1667, 0.2657], ["H", 0.3333, 0.5, 0.2657], ["H", 0.5, 0.8333, 0.2657], ["H", 0.5, 0.3333, 0.2657], ["H", 0.6667, 0.6667, 0.2657], ["H", 0.8333, 0.0, 0.2657], ["H", 0.6667, 0.1667, 0.2657], ["H", 0.8333, 0.5, 0.2657], ["H", 0.0, 0.8333, 0.2657], ["H", 0.0, 0.3333, 0.2657], ["O", 0.5438, 0.1806, 0.7075], ["Ta", 0.3056, 0.4496, 0.8002], ["Dy", 0.5055, 0.3641, 0.8696], ["O", 0.6504, 0.3139, 0.9628], ["O", 0.1851, 0.5308, 0.7794], ["O", 0.6695, 0.8513, 0.6558], ["Ta", 0.8737, 0.2773, 0.8286], ["O", 0.1495, 0.277, 0.7855], ["O", 0.954, 0.1651, 0.8403], ["Ta", 0.5062, 0.1536, 0.9377], ["O", 0.0127, 0.658, 0.7675], ["O", 0.9869, 0.5056, 0.6561], ["O", 0.6509, 0.3554, 0.653], ["O", 0.9436, 0.805, 0.8456], ["Ta", 0.5337, 0.0642, 0.8718], ["O", 0.7135, 0.2246, 0.854], ["O", 0.3633, 0.8528, 0.8768], ["O", 0.1829, 0.7578, 0.8231], ["Ta", 0.6775, 0.6157, 0.6881], ["O", 0.7764, 0.5407, 0.7086], ["Dy", 0.7913, 0.3467, 0.6841], ["O", 0.5046, 0.6757, 0.7006], ["Dy", 0.1088, 0.9704, 0.929], ["O", 0.7946, 0.791, 0.7113], ["O", 0.4797, 0.5005, 0.9633], ["O", 0.9676, 0.1768, 0.9119], ["O", 0.4177, 0.6675, 0.8107], ["O", 0.5741, 0.2548, 0.9008], ["Dy", 0.1291, 0.2532, 0.8758], ["Ta", 0.919, 0.7402, 0.7401], ["O", 0.8586, 0.8619, 0.9053], ["O", 0.6101, 0.4739, 0.8288], ["O", 0.8089, 0.6699, 0.6546], ["O", 0.5672, 0.9566, 0.8392], ["O", 0.0563, 0.4545, 0.8342], ["O", 0.17, 0.8387, 0.9631], ["O", 0.5901, 0.2832, 0.7696], ["O", 0.322, 0.6527, 0.9635], ["O", 0.3516, 0.1663, 0.6548], ["O", 0.8515, 0.4585, 0.8075], ["Dy", 0.949, 0.056, 0.7832], ["Dy", 0.3973, 0.6745, 0.8627], ["O", 0.3512, 0.1656, 0.9619], ["Dy", 0.3065, 0.801, 0.9283], ["O", 0.211, 0.5341, 0.7073], ["Dy", 0.8805, 0.5782, 0.9251], ["Ta", 0.3678, 0.0479, 0.6854], ["O", 0.6012, 0.039, 0.9115], ["O", 0.4074, 0.1179, 0.8543], ["O", 0.8225, 0.1945, 0.7906], ["Ta", 0.563, 0.865, 0.8026], ["O", 0.4373, 0.6796, 0.9117], ["Ta", 0.9887, 0.3404, 0.934], ["Dy", 0.414, 0.2736, 0.7371], ["O", 0.8442, 0.182, 0.9632], ["Ta", 0.3325, 0.4702, 0.6888], ["O", 0.839, 0.1803, 0.6587], ["Dy", 0.1767, 0.8976, 0.8616], ["Dy", 0.8777, 0.0216, 0.692], ["O", 0.3655, 0.8678, 0.7022], ["Ta", 0.0711, 0.5975, 0.8007], ["O", 0.8721, 0.3447, 0.7286], ["Dy", 0.0747, 0.3602, 0.7405], ["O", 0.3454, 0.6812, 0.6558], ["O", 0.7355, 0.8798, 0.7948], ["O", 0.8773, 0.3816, 0.9102], ["O", 0.2027, 0.3613, 0.6562], ["O", 0.4434, 0.4311, 0.7791], ["O", 0.7457, 0.617, 0.7682], ["O", 0.9822, 0.0056, 0.9627], ["Ta", 0.35, 0.5056, 0.9342], ["O", 0.2401, 0.3198, 0.7179], ["O", 0.315, 0.4173, 0.8425], ["O", 0.2042, 0.8708, 0.6558], ["O", 0.5225, 0.9495, 0.7719], ["O", 0.4908, 0.9955, 0.9641], ["O", 0.0551, 0.7701, 0.7123], ["O", 0.1487, 0.0711, 0.8833], ["O", 0.7234, 0.5604, 0.8881], ["Ta", 0.7883, 0.7452, 0.8712], ["O", 0.1734, 0.3562, 0.9621], ["O", 0.0007, 0.9113, 0.7607], ["O", 0.2637, 0.07, 0.7148], ["O", 0.6229, 0.7449, 0.8582], ["O", 0.1659, 0.465, 0.9108], ["O", 0.6607, 0.9894, 0.708], ["O", 0.5045, 0.5266, 0.6548], ["O", 0.3377, 0.0175, 0.9157], ["O", 0.5059, 0.9965, 0.6548], ["Dy", 0.1505, 0.6803, 0.6849], ["O", 0.3631, 0.3872, 0.9037], ["O", 0.9227, 0.1219, 0.7386], ["Ta", 0.6789, 0.457, 0.7919], ["Ta", 0.5181, 0.8477, 0.684], ["O", 0.9949, 0.4947, 0.9627], ["O", 0.6537, 0.833, 0.9646], ["O", 0.834, 0.6655, 0.963], ["Dy", 0.6877, 0.1465, 0.7464], ["Dy", 0.7697, 0.9814, 0.9312], ["O", 0.0049, 0.014, 0.6564], ["O", 0.0817, 0.7632, 0.9052], ["O", 0.5012, 0.4478, 0.7059]]}, "structure_after_r2scan": {"lattice_angstrom": [[9.228, 5.328, 0.0], [-9.228, 5.328, 0.0], [0.0, 0.0, 44.312]], "sites_fractional": [["Si", 0.9933, 0.493, 0.6189], ["Si", 0.1704, 0.8362, 0.6188], ["Si", 0.0016, 0.9996, 0.62], ["Si", 0.1728, 0.3344, 0.619], ["Si", 0.3329, 0.6661, 0.6174], ["Si", 0.3358, 0.1647, 0.6183], ["Si", 0.4998, 0.5024, 0.6179], ["Si", 0.6671, 0.833, 0.6177], ["Si", 0.5022, 0.9992, 0.618], ["Si", 0.665, 0.3409, 0.6183], ["Si", 0.8339, 0.6684, 0.6172], ["Si", 0.837, 0.163, 0.6203], ["C", 0.1637, 0.6644, 0.6054], ["C", 0.3362, 0.9997, 0.6038], ["C", 0.1687, 0.166, 0.6052], ["C", 0.3344, 0.5014, 0.6038], ["C", 0.5006, 0.833, 0.6038], ["C", 0.4979, 0.3344, 0.6041], ["C", 0.6667, 0.6673, 0.6037], ["C", 0.8342, 0.9984, 0.6045], ["C", 0.6696, 0.1707, 0.6064], ["C", 0.833, 0.501, 0.6036], ["C", 0.0028, 0.8343, 0.6048], ["C", 0.0023, 0.3308, 0.6054], ["Si", 0.1655, 0.666, 0.5621], ["Si", 0.3337, 0.9998, 0.5615], ["Si", 0.1668, 0.1664, 0.5622], ["Si", 0.3335, 0.5001, 0.5614], ["Si", 0.5001, 0.8332, 0.5614], ["Si", 0.4993, 0.3334, 0.5616], ["Si", 0.6664, 0.6668, 0.5614], ["Si", 0.8337, 0.9998, 0.562], ["Si", 0.6674, 0.1677, 0.5625], ["Si", 0.8333, 0.5001, 0.5615], ["Si", 0.0007, 0.8336, 0.562], ["Si", 0.0004, 0.3325, 0.5623], ["C", 0.1667, 0.5, 0.5475], ["C", 0.3333, 0.8333, 0.5475], ["C", 0.1667, 1.0, 0.5475], ["C", 0.3333, 0.3333, 0.5475], ["C", 0.5, 0.6667, 0.5475], ["C", 0.5, 0.1667, 0.5475], ["C", 0.6667, 0.5, 0.5475], ["C", 0.8333, 0.8333, 0.5475], ["C", 0.6667, 1.0, 0.5475], ["C", 0.8333, 0.3333, 0.5475], ["C", 0.0, 0.6667, 0.5475], ["C", 0.0, 0.1667, 0.5475], ["Si", 0.1667, 0.5, 0.5048], ["Si", 0.3333, 0.8333, 0.5048], ["Si", 0.1667, 1.0, 0.5048], ["Si", 0.3333, 0.3333, 0.5048], ["Si", 0.5, 0.6667, 0.5048], ["Si", 0.5, 0.1667, 0.5048], ["Si", 0.6667, 0.5, 0.5048], ["Si", 0.8333, 0.8333, 0.5048], ["Si", 0.6667, 1.0, 0.5048], ["Si", 0.8333, 0.3333, 0.5048], ["Si", 0.0, 0.6667, 0.5048], ["Si", 0.0, 0.1667, 0.5048], ["C", 0.1667, 0.6667, 0.4906], ["C", 0.3333, 0.0, 0.4906], ["C", 0.1667, 0.1667, 0.4906], ["C", 0.3333, 0.5, 0.4906], ["C", 0.5, 0.8333, 0.4906], ["C", 0.5, 0.3333, 0.4906], ["C", 0.6667, 0.6667, 0.4906], ["C", 0.8333, 0.0, 0.4906], ["C", 0.6667, 0.1667, 0.4906], ["C", 0.8333, 0.5, 0.4906], ["C", 0.0, 0.8333, 0.4906], ["C", 0.0, 0.3333, 0.4906], ["Si", 0.1667, 0.6667, 0.448], ["Si", 0.3333, 0.0, 0.448], ["Si", 0.1667, 0.1667, 0.448], ["Si", 0.3333, 0.5, 0.448], ["Si", 0.5, 0.8333, 0.448], ["Si", 0.5, 0.3333, 0.448], ["Si", 0.6667, 0.6667, 0.448], ["Si", 0.8333, 0.0, 0.448], ["Si", 0.6667, 0.1667, 0.448], ["Si", 0.8333, 0.5, 0.448], ["Si", 0.0, 0.8333, 0.448], ["Si", 0.0, 0.3333, 0.448], ["C", 1.0, 0.5, 0.4339], ["C", 0.1667, 0.8333, 0.4339], ["C", 0.0, 0.0, 0.4339], ["C", 0.1667, 0.3333, 0.4339], ["C", 0.3333, 0.6667, 0.4339], ["C", 0.3333, 0.1667, 0.4339], ["C", 0.5, 0.5, 0.4339], ["C", 0.6667, 0.8333, 0.4339], ["C", 0.5, 1.0, 0.4339], ["C", 0.6667, 0.3333, 0.4339], ["C", 0.8333, 0.6667, 0.4339], ["C", 0.8333, 0.1667, 0.4339], ["Si", 1.0, 0.5, 0.3912], ["Si", 0.1667, 0.8333, 0.3912], ["Si", 0.0, 0.0, 0.3912], ["Si", 0.1667, 0.3333, 0.3912], ["Si", 0.3333, 0.6667, 0.3912], ["Si", 0.3333, 0.1667, 0.3912], ["Si", 0.5, 0.5, 0.3912], ["Si", 0.6667, 0.8333, 0.3912], ["Si", 0.5, 1.0, 0.3912], ["Si", 0.6667, 0.3333, 0.3912], ["Si", 0.8333, 0.6667, 0.3912], ["Si", 0.8333, 0.1667, 0.3912], ["C", 0.1667, 0.6667, 0.3769], ["C", 0.3333, 0.0, 0.3769], ["C", 0.1667, 0.1667, 0.3769], ["C", 0.3333, 0.5, 0.3769], ["C", 0.5, 0.8333, 0.3769], ["C", 0.5, 0.3333, 0.3769], ["C", 0.6667, 0.6667, 0.3769], ["C", 0.8333, 0.0, 0.3769], ["C", 0.6667, 0.1667, 0.3769], ["C", 0.8333, 0.5, 0.3769], ["C", 0.0, 0.8333, 0.3769], ["C", 0.0, 0.3333, 0.3769], ["H", 0.1667, 0.6667, 0.3528], ["H", 0.3333, 0.0, 0.3528], ["H", 0.1667, 0.1667, 0.3528], ["H", 0.3333, 0.5, 0.3528], ["H", 0.5, 0.8333, 0.3528], ["H", 0.5, 0.3333, 0.3528], ["H", 0.6667, 0.6667, 0.3528], ["H", 0.8333, 0.0, 0.3528], ["H", 0.6667, 0.1667, 0.3528], ["H", 0.8333, 0.5, 0.3528], ["H", 0.0, 0.8333, 0.3528], ["H", 0.0, 0.3333, 0.3528], ["Si", 0.997, 0.4983, 0.9997], ["Si", 0.1684, 0.8312, 0.9994], ["Si", 0.9939, 0.9985, 0.9983], ["Si", 0.1667, 0.3354, 0.9998], ["Si", 0.3304, 0.6609, 0.0009], ["Si", 0.3321, 0.1676, 0.0013], ["Si", 0.4992, 0.4995, 0.0002], ["Si", 0.6621, 0.8324, 0.9995], ["Si", 0.5002, 0.9997, 0.002], ["Si", 0.665, 0.3323, 0.0008], ["Si", 0.8358, 0.6691, 0.9979], ["Si", 0.8352, 0.1691, 0.9999], ["C", 0.1646, 0.6639, 0.0139], ["C", 0.3328, 0.0003, 0.0144], ["C", 0.1635, 0.1662, 0.0128], ["C", 0.3331, 0.4977, 0.0149], ["C", 0.4957, 0.8309, 0.0145], ["C", 0.4993, 0.3338, 0.0146], ["C", 0.6671, 0.6667, 0.0129], ["C", 0.8304, 0.9999, 0.0138], ["C", 0.6677, 0.1669, 0.0144], ["C", 0.832, 0.5005, 0.0135], ["C", 0.0016, 0.8348, 0.013], ["C", 0.0006, 0.3342, 0.0142], ["Si", 0.1659, 0.6659, 0.0566], ["Si", 0.3328, 0.9997, 0.057], ["Si", 0.1656, 0.1664, 0.0563], ["Si", 0.3332, 0.4994, 0.0571], ["Si", 0.4992, 0.8328, 0.057], ["Si", 0.5, 0.3338, 0.0571], ["Si", 0.6671, 0.6667, 0.0561], ["Si", 0.8328, 0.9999, 0.0564], ["Si", 0.6672, 0.1666, 0.057], ["Si", 0.8331, 0.5004, 0.0564], ["Si", 0.0002, 0.8335, 0.056], ["Si", 0.0003, 0.3335, 0.0568], ["C", 0.1667, 0.5, 0.0709], ["C", 0.3333, 0.8333, 0.0709], ["C", 0.1667, 1.0, 0.0709], ["C", 0.3333, 0.3333, 0.0709], ["C", 0.5, 0.6667, 0.0709], ["C", 0.5, 0.1667, 0.0709], ["C", 0.6667, 0.5, 0.0709], ["C", 0.8333, 0.8333, 0.0709], ["C", 0.6667, 1.0, 0.0709], ["C", 0.8333, 0.3333, 0.0709], ["C", 0.0, 0.6667, 0.0709], ["C", 0.0, 0.1667, 0.0709], ["Si", 0.1667, 0.5, 0.1136], ["Si", 0.3333, 0.8333, 0.1136], ["Si", 0.1667, 1.0, 0.1136], ["Si", 0.3333, 0.3333, 0.1136], ["Si", 0.5, 0.6667, 0.1136], ["Si", 0.5, 0.1667, 0.1136], ["Si", 0.6667, 0.5, 0.1136], ["Si", 0.8333, 0.8333, 0.1136], ["Si", 0.6667, 1.0, 0.1136], ["Si", 0.8333, 0.3333, 0.1136], ["Si", 0.0, 0.6667, 0.1136], ["Si", 0.0, 0.1667, 0.1136], ["C", 0.1667, 0.6667, 0.1279], ["C", 0.3333, 0.0, 0.1279], ["C", 0.1667, 0.1667, 0.1279], ["C", 0.3333, 0.5, 0.1279], ["C", 0.5, 0.8333, 0.1279], ["C", 0.5, 0.3333, 0.1279], ["C", 0.6667, 0.6667, 0.1279], ["C", 0.8333, 0.0, 0.1279], ["C", 0.6667, 0.1667, 0.1279], ["C", 0.8333, 0.5, 0.1279], ["C", 0.0, 0.8333, 0.1279], ["C", 0.0, 0.3333, 0.1279], ["Si", 0.1667, 0.6667, 0.1705], ["Si", 0.3333, 0.0, 0.1705], ["Si", 0.1667, 0.1667, 0.1705], ["Si", 0.3333, 0.5, 0.1705], ["Si", 0.5, 0.8333, 0.1705], ["Si", 0.5, 0.3333, 0.1705], ["Si", 0.6667, 0.6667, 0.1705], ["Si", 0.8333, 0.0, 0.1705], ["Si", 0.6667, 0.1667, 0.1705], ["Si", 0.8333, 0.5, 0.1705], ["Si", 0.0, 0.8333, 0.1705], ["Si", 0.0, 0.3333, 0.1705], ["C", 1.0, 0.5, 0.1846], ["C", 0.1667, 0.8333, 0.1846], ["C", 0.0, 0.0, 0.1846], ["C", 0.1667, 0.3333, 0.1846], ["C", 0.3333, 0.6667, 0.1846], ["C", 0.3333, 0.1667, 0.1846], ["C", 0.5, 0.5, 0.1846], ["C", 0.6667, 0.8333, 0.1846], ["C", 0.5, 1.0, 0.1846], ["C", 0.6667, 0.3333, 0.1846], ["C", 0.8333, 0.6667, 0.1846], ["C", 0.8333, 0.1667, 0.1846], ["Si", 1.0, 0.5, 0.2273], ["Si", 0.1667, 0.8333, 0.2273], ["Si", 0.0, 0.0, 0.2273], ["Si", 0.1667, 0.3333, 0.2273], ["Si", 0.3333, 0.6667, 0.2273], ["Si", 0.3333, 0.1667, 0.2273], ["Si", 0.5, 0.5, 0.2273], ["Si", 0.6667, 0.8333, 0.2273], ["Si", 0.5, 1.0, 0.2273], ["Si", 0.6667, 0.3333, 0.2273], ["Si", 0.8333, 0.6667, 0.2273], ["Si", 0.8333, 0.1667, 0.2273], ["C", 0.1667, 0.6667, 0.2415], ["C", 0.3333, 0.0, 0.2415], ["C", 0.1667, 0.1667, 0.2415], ["C", 0.3333, 0.5, 0.2415], ["C", 0.5, 0.8333, 0.2415], ["C", 0.5, 0.3333, 0.2415], ["C", 0.6667, 0.6667, 0.2415], ["C", 0.8333, 0.0, 0.2415], ["C", 0.6667, 0.1667, 0.2415], ["C", 0.8333, 0.5, 0.2415], ["C", 0.0, 0.8333, 0.2415], ["C", 0.0, 0.3333, 0.2415], ["H", 0.1667, 0.6667, 0.2657], ["H", 0.3333, 0.0, 0.2657], ["H", 0.1667, 0.1667, 0.2657], ["H", 0.3333, 0.5, 0.2657], ["H", 0.5, 0.8333, 0.2657], ["H", 0.5, 0.3333, 0.2657], ["H", 0.6667, 0.6667, 0.2657], ["H", 0.8333, 0.0, 0.2657], ["H", 0.6667, 0.1667, 0.2657], ["H", 0.8333, 0.5, 0.2657], ["H", 0.0, 0.8333, 0.2657], ["H", 0.0, 0.3333, 0.2657], ["O", 0.527, 0.146, 0.7071], ["Ta", 0.2732, 0.3725, 0.8013], ["Dy", 0.4781, 0.3327, 0.8706], ["O", 0.6512, 0.3192, 0.9638], ["O", 0.15, 0.4474, 0.7788], ["O", 0.6558, 0.8305, 0.6554], ["Ta", 0.8444, 0.1952, 0.828], ["O", 0.1225, 0.1993, 0.7857], ["O", 0.918, 0.0781, 0.8401], ["Ta", 0.4768, 0.1506, 0.9399], ["O", 0.9891, 0.5785, 0.7663], ["O", 0.9723, 0.477, 0.6556], ["O", 0.6618, 0.3675, 0.6553], ["O", 0.8881, 0.7558, 0.8438], ["Ta", 0.493, 0.9994, 0.8686], ["O", 0.687, 0.148, 0.8536], ["O", 0.3179, 0.8015, 0.8793], ["O", 0.1343, 0.6638, 0.827], ["Ta", 0.6819, 0.5381, 0.684], ["O", 0.7877, 0.478, 0.7074], ["Dy", 0.7642, 0.2721, 0.6843], ["O", 0.4598, 0.6465, 0.7035], ["Dy", 0.0504, 0.8808, 0.9314], ["O", 0.7703, 0.71, 0.7108], ["O", 0.4823, 0.4915, 0.9627], ["O", 0.975, 0.1805, 0.9112], ["O", 0.3678, 0.5858, 0.8123], ["O", 0.5717, 0.2796, 0.9088], ["Dy", 0.0984, 0.1692, 0.8746], ["Ta", 0.8975, 0.6673, 0.7404], ["O", 0.8165, 0.8561, 0.9004], ["O", 0.5969, 0.4271, 0.83], ["O", 0.8178, 0.6647, 0.6539], ["O", 0.4954, 0.8882, 0.8344], ["O", 0.0281, 0.3682, 0.8333], ["O", 0.1827, 0.8282, 0.9626], ["O", 0.5523, 0.2072, 0.7721], ["O", 0.3279, 0.6433, 0.964], ["O", 0.3484, 0.1511, 0.6552], ["O", 0.8221, 0.3811, 0.807], ["Dy", 0.9197, 0.981, 0.7828], ["Dy", 0.3338, 0.6121, 0.8654], ["O", 0.3427, 0.1734, 0.9638], ["Dy", 0.3595, 0.8107, 0.9313], ["O", 0.174, 0.4784, 0.7059], ["Dy", 0.7892, 0.5024, 0.9265], ["Ta", 0.3447, 0.0142, 0.6843], ["O", 0.5762, 0.9911, 0.907], ["O", 0.4046, 0.1016, 0.8574], ["O", 0.7968, 0.1206, 0.7891], ["Ta", 0.5251, 0.7807, 0.804], ["O", 0.4423, 0.6574, 0.9105], ["Ta", 0.9943, 0.3485, 0.9323], ["Dy", 0.4079, 0.2403, 0.7364], ["O", 0.8491, 0.1841, 0.9625], ["Ta", 0.3235, 0.4443, 0.6899], ["O", 0.8371, 0.152, 0.6571], ["Dy", 0.0955, 0.7976, 0.863], ["Dy", 0.8547, 0.9439, 0.6924], ["O", 0.3502, 0.8415, 0.7015], ["Ta", 0.0378, 0.5143, 0.8005], ["O", 0.8378, 0.2572, 0.7283], ["Dy", 0.049, 0.2887, 0.7392], ["O", 0.3357, 0.668, 0.6548], ["O", 0.706, 0.8121, 0.798], ["O", 0.8684, 0.366, 0.9083], ["O", 0.2038, 0.347, 0.6557], ["O", 0.4215, 0.3673, 0.781], ["O", 0.7155, 0.5295, 0.7661], ["O", 0.978, 0.9944, 0.9617], ["Ta", 0.3451, 0.4881, 0.9342], ["O", 0.2419, 0.2925, 0.7187], ["O", 0.281, 0.3305, 0.8427], ["O", 0.1915, 0.8484, 0.656], ["O", 0.4967, 0.8601, 0.7705], ["O", 0.5025, 0.0069, 0.964], ["O", 0.0473, 0.7329, 0.7141], ["O", 0.1133, 0.9892, 0.8851], ["O", 0.6671, 0.5424, 0.8899], ["Ta", 0.7388, 0.7189, 0.8699], ["O", 0.1714, 0.3527, 0.9619], ["O", 0.9627, 0.8221, 0.7654], ["O", 0.2474, 0.0402, 0.7147], ["O", 0.5683, 0.7024, 0.8537], ["O", 0.1712, 0.4868, 0.9114], ["O", 0.6531, 0.9552, 0.7076], ["O", 0.5028, 0.51, 0.6554], ["O", 0.3325, 0.0012, 0.9173], ["O", 0.5, 0.9855, 0.6555], ["Dy", 0.1356, 0.6424, 0.6845], ["O", 0.3256, 0.3536, 0.9039], ["O", 0.924, 0.0493, 0.7367], ["Ta", 0.6475, 0.3847, 0.7935], ["Ta", 0.5024, 0.8176, 0.6837], ["O", 0.9861, 0.4838, 0.9625], ["O", 0.6475, 0.8358, 0.9634], ["O", 0.8486, 0.6737, 0.9611], ["Dy", 0.6431, 0.0781, 0.7481], ["Dy", 0.7691, 0.9892, 0.9306], ["O", 0.0001, 0.9961, 0.6561], ["O", 0.9851, 0.6898, 0.9029], ["O", 0.5011, 0.4246, 0.7062]]}, "definitions": "The barrier for holes is the channel's valence edge less the insulator's, and that for electrons is the insulator's conduction edge less the channel's. By our own rule, the glass's valence edge passes over one filled level for every 20 anions, which in oxides usually puts it 0.2 to 0.7 eV under the highest, and with nitrogen can put it further. Its conduction edge passes over up to as many empty levels that are spread over fewer than ten atoms.", "run_times": ["r²SCAN and HSE06 on the channel's crystal in our DFT code (8 atoms): 8 s on 16 vCPUs (Intel Xeon).", "melt, quench and vibrations of the glass with PET-MAD, 6 runs (96 atoms): 1,437 to 1,904 s each on 4 vCPUs (AMD EPYC).", "r²SCAN relaxation of the glass in our DFT code, 6 runs (96 atoms): 170 to 428 s each on 16 vCPUs (AMD EPYC, Intel Xeon).", "levels of the glass in our DFT code, once with HSE06 and twice with dielectric-dependent PBE0, 6 runs (96 atoms): 178 to 987 s each on 16 vCPUs (AMD EPYC, Intel Xeon).", "melt and quench of the insulator on the channel with PET-MAD, 10 runs (270 atoms): 681 to 1,952 s each on 16 vCPUs (AMD EPYC, Intel Xeon).", "r²SCAN relaxation of the stack in our DFT code, 10 runs (366 atoms): 243 to 495 s each on 16 vCPUs (AMD EPYC, Intel Xeon)."]}